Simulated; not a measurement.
{"formula": "LaAgGaAl2", "space_group": "Imm2", "property": "orbital make-up of the electronic states", "method": {"name": "r²SCAN, with Löwdin's projections of the states", "program": "our DFT code", "known_error": "In our tests on 61 crystals, our DFT code and VASP agreed within 0.05 eV on a centre and 1 point on a share nine times in ten, but another choice of orbitals often changes a share by 10 to 60% of itself, and typically moves a centre by 0.1 eV, or by 0.3 for an early metal's d and 0.7 for a metal's p."}, "notes": ["Our DFT code projects the states on free atoms' orbitals, made orthogonal by Löwdin's method, and our own script averages over energy, so counts and shares are approximate.", "A shell's centre is the mean energy of the middle 80% of its filled states, over all its element's atoms, and its marks are the means around their 10% and 90% points. Its count includes its share of the bonds, so a formally empty shell has one too.", "Energies are from the Fermi level, and states are counted down to −12 eV, or −17 for La 5d, Ga 4s, Ga 4p and Al 3p. A shell may have gaps between its marks, so its centre is a mean and needn't be a level. Weight in a distant band can pull a mark far out, and the centre too.", "Densities of states are of both spins, and are converged to about 5%, except beside narrow peaks and in dips. Those at the Fermi level are averaged over about 0.1 eV, so beside a steep edge they take in its tail.", "The rest of the states lies in shells that aren't named, such as most elements' outer s, or in no orbital, as between the atoms. Most metals' empty p shells aren't projected on, so their neighbours' counts and shares take in part of that weight.", "The d shell of La is wide enough to take in part of the neighbours' states, so its weight in the filled states and at the Fermi level can be too high.", "The f shell of La is empty in the free atom, so its count is mixed in from other states, and its weight in the filled states and at the Fermi level depends much on the projection."], "structure": {"cell": {"a": 4.289, "b": 4.36, "c": 11.103}, "sites": [["La", "2a", 0, 0, 0], ["Ag", "2b", 0, 0.5, 0.2498], ["Ga", "2a", 0, 0, 0.3888], ["Al", "2a", 0, 0, 0.616], ["Al", "2b", 0, 0.5, 0.7537]], "relaxed_in": "r²SCAN", "starting_structure": "a calculated one from the Alexandria database"}, "values": {"filled_shells": {"La 5d": {"electrons_per_atom": 2.2, "centre_eV": -2.1, "lower_mark_eV": -6.4, "upper_mark_eV": -0.4}, "La 4f": {"electrons_per_atom": 0.1, "centre_eV": -1.63, "lower_mark_eV": -4.9, "upper_mark_eV": -0.2}, "Ag 4d": {"electrons_per_atom": 9.7, "centre_eV": -5.4, "lower_mark_eV": -6.2, "upper_mark_eV": -4.3}, "Ga 4s": {"electrons_per_atom": 1.1, "centre_eV": -6.93, "lower_mark_eV": -8.6, "upper_mark_eV": -2.8}, "Ga 4p": {"electrons_per_atom": 2.4, "centre_eV": -2.64, "lower_mark_eV": -6.3, "upper_mark_eV": -0.7}, "Al 3p": {"electrons_per_atom": 2.2, "centre_eV": -2.98, "lower_mark_eV": -7.0, "upper_mark_eV": -0.8}}, "states_at_the_fermi_level_per_eV_per_atom": 0.27, "mean_states_per_eV_per_atom_in_ranges_from_the_fermi_level": {"−1.5 to 0 eV": 0.51, "−0.3 to 0 eV": 0.31, "0 to 0.3 eV": 0.22, "0 to 1.5 eV": 0.35}, "shares_at_the_fermi_level_percent": {"La 5d": 39, "Al 3p": 28, "Ga 4p": 15, "La 4f": 4, "Ag 4d": 4, "Ga 4s": 1, "the rest": 9}, "states_at_the_fermi_level_per_eV_per_atom_of_its_element": {"La 5d": 0.51, "La 4f": 0.057, "Ag 4d": 0.048, "Ga 4s": 0.013, "Ga 4p": 0.2, "Al 3p": 0.19}}, "ground_state": {"method": "r²SCAN", "program": "our DFT code", "energy_above_hull_meV_per_atom": 4, "magnetic_order": "none"}, "notes_on_the_results": {"notes": ["Within 1.5 eV of the Fermi level the density of states, per eV and atom and averaged over about 0.1 eV, is highest (0.85) at −1.10 eV. It stays above half of that from −1.73 to −0.53 eV, which reaches beyond those 1.5 eV. Within 1.5 eV of the Fermi level it is lowest (0.20) at +0.70 eV."]}, "run_times": {"this_property": ["Our DFT code, r²SCAN single point with density of states (5 atoms, 9×9×9 k-mesh, 16×16×16 k-mesh for the density of states): 23 s on 16 vCPUs (AMD EPYC)."]}}